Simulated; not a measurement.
{"material": "amorphous SiO₂/largely crystalline HfO₂ with an oxide layer of 75% La and 25% Nb", "family": "dipole layers between amorphous silica and largely crystalline hafnia", "design": {"dopant": "Nb", "codopant": "La", "share": 75}, "added_cations_1e14_per_cm2": {"La": 5.44, "Nb": 1.81}, "method": "Learned potentials made this structure. NEP89 quenched the two films, and PET-MAD relaxed them, and then, with every mass set to 25 u, melted the middle of the stack at 5000 K, held it at 3200 K for 4.5 ps, cooled it to 1400 K in 9 ps and then to 100 K, and relaxed it. r²SCAN at 500 eV (PAW, Γ point, dipole correction) then relaxed it for up to 12 steps, towards 0.12 eV/Å. Atoms tagged 0 stayed where the potentials put them, and those tagged 2 moved as one body. The undoped stacks' and crystalline oxides' values were calculated beforehand in the DFT code, with the same PAW files. A threshold shift is the vacuum step of a blank, which is the same stack with a layer of HfO₂, less this stack's.", "check_against_measurements": "This method missed its check: for six elements, differences between mean shifts were 0.32 V off, where 0.25 was allowed and predicting no change gives 0.44. That supports a large change's direction, and not its size. The other quantities are unchecked. No measured shift was compared for Nb.", "limits": "There is no silicon channel, gate metal or fixed charge, and the layer was put at the interface by hand. The potentials have no explicit long-range electrostatics. PET-MAD's energies favour large dipoles more than r²SCAN's do, so it probably exaggerates differences between layers. The slab's free faces can set its gap. The melt's height is fixed by an assumed volume for each oxide, which the added thickness mostly repeats.", "note": "This is one small glass. Its step scatters from glass to glass by 0.6 to 1.2 V, depending on the layer, so only the mean of many is a prediction. A state's shares are as the DFT code divides it among the atoms, and another division would give other shares.", "zero_of_the_shifts": "The blank only adds HfO₂ to HfO₂, which should shift nothing, yet its vacuum step lies 0.26 ± 0.05 V from that of the stack with no layer, for an unknown cause. So the zero of these shifts is unsure by about that much, and those from the blank were mostly more negative than the measured ones.", "threshold_shift_of_all_cells_V": {"mean": -0.548, "standard_error": 0.065, "cells": 128, "mean_from_the_stack_with_no_layer": -0.283}, "r2SCAN": {"vacuum_step_hafnia_less_silica_eV": -0.088, "slab_gap_eV": 3.938, "highest_filled_state_shares": {"O": 0.94, "Si": 0.0, "Hf": 0.04, "La": 0.02, "Nb": 0.0}, "lowest_empty_state_shares": {"O": 0.32, "Si": 0.01, "Hf": 0.04, "La": 0.06, "Nb": 0.57}, "threshold_shift_V": -1.592, "largest_force_left_eV_per_angstrom": 0.109, "dopants": {"La": {"effective_coordination_number": 6.21, "oxygen_bond_angstrom": 2.468, "share_of_its_oxygens_on_Si": 0.19, "share_of_its_oxygens_on_Hf": 0.63}, "Nb": {"effective_coordination_number": 3.97, "oxygen_bond_angstrom": 1.864, "share_of_its_oxygens_on_Si": 0.22, "share_of_its_oxygens_on_Hf": 0.22}}, "Si_O_Si_bridges": 44, "oxygens_on_one_Si": 7, "O_O_bonds": 0}, "structure_from_the_learned_potentials": {"cell_angstrom": [10.5, 10.5, 30.0], "elements": "O O Si O O Si O Si Si O O O Si O O O O O O O O O O Si O O O O O Si Si O Si Si O O O O Si O O O O Si Si O Si Si Si O O Si Si O Si O O O Si O O O Si O Si O O Si O O O Si O O Hf O O O Hf O Hf O O O O O O Hf O O Hf O O O O O Hf O Hf O Hf O Hf O Hf Hf O Hf Hf Hf O Hf O O Hf O O Hf O Hf O Hf O O O O O O O O Hf Hf O Hf O O O O Hf O Hf O O O O O O O O O La O O La La O O Nb Nb La O La O La O O", "tags": "1011100100000111101111000110011001011110001000101000001011010010000110101212212112111221121111211222112222122221212121221122122111121112222112121111111111111111111111", "positions_angstrom": [[4.306, 6.676, 13.917], [4.267, 9.809, 9.027], [2.585, 1.375, 12.02], [1.437, 2.937, 14.33], [9.445, 2.578, 13.46], [1.011, 0.326, 6.98], [6.202, 9.382, 7.106], [9.101, 8.93, 12.771], [4.406, 6.244, 7.448], [1.91, 1.123, 5.878], [3.037, 5.492, 7.839], [6.726, 3.792, 5.419], [10.164, 8.204, 6.867], [1.062, 6.772, 10.401], [9.136, 0.033, 13.037], [3.152, 0.53, 13.274], [7.573, 1.74, 11.753], [7.624, 4.59, 7.837], [2.15, 9.057, 10.455], [9.011, 8.198, 14.163], [0.967, 1.46, 12.187], [2.954, 0.944, 10.509], [8.337, 10.475, 8.097], [10.288, 6.881, 9.408], [7.386, 8.302, 9.146], [2.084, 4.029, 9.669], [7.802, 8.674, 11.774], [5.408, 3.419, 7.7], [9.9, 5.67, 8.402], [1.316, 8.074, 11.372], [6.823, 4.929, 11.747], [10.489, 1.35, 7.685], [3.357, 1.663, 6.405], [2.214, 4.168, 11.289], [8.288, 2.269, 6.765], [0.73, 4.024, 11.97], [2.991, 5.443, 11.947], [2.005, 5.762, 14.424], [7.667, 7.605, 10.584], [9.252, 4.658, 5.915], [2.946, 2.609, 7.686], [0.332, 9.541, 6.254], [2.234, 7.82, 12.657], [2.288, 4.052, 8.014], [7.985, 3.82, 6.447], [8.599, 2.178, 9.401], [7.877, 2.865, 10.664], [4.647, 9.438, 7.486], [2.79, 10.176, 9.547], [0.233, 6.815, 6.232], [1.908, 10.267, 8.204], [6.268, 4.406, 8.69], [8.918, 1.454, 8.003], [4.84, 5.424, 6.083], [0.504, 2.792, 13.034], [10.433, 8.205, 8.481], [10.432, 8.688, 11.864], [6.429, 3.71, 10.164], [7.622, 9.087, 7.76], [9.058, 6.845, 10.427], [4.16, 0.255, 6.633], [5.475, 5.844, 8.657], [8.352, 1.408, 13.159], [4.175, 7.852, 7.239], [10.364, 5.351, 6.87], [8.543, 8.26, 6.707], [1.026, 4.237, 7.013], [2.843, 6.465, 13.246], [5.988, 4.436, 12.946], [4.233, 2.712, 5.489], [3.114, 2.945, 11.991], [5.255, 3.833, 6.104], [0.384, 0.78, 20.921], [6.784, 0.768, 24.521], [6.966, 2.6, 20.355], [6.788, 4.268, 24.531], [1.533, 0.766, 24.522], [0.378, 7.76, 20.956], [2.829, 9.509, 24.152], [8.117, 0.74, 20.515], [7.07, 5.893, 20.498], [9.555, 2.516, 22.762], [5.662, 0.87, 20.784], [0.367, 9.485, 18.947], [8.553, 5.897, 18.973], [9.226, 7.768, 24.574], [6.833, 6.015, 22.569], [4.368, 4.417, 18.157], [6.774, 7.66, 16.137], [6.829, 9.518, 22.564], [1.798, 6.185, 20.49], [8.339, 9.458, 18.722], [5.831, 2.959, 18.528], [5.61, 7.622, 20.952], [6.834, 2.525, 22.567], [0.544, 2.388, 18.931], [9.775, 4.2, 19.233], [1.581, 6.012, 22.569], [2.831, 2.512, 24.155], [6.785, 7.769, 24.522], [6.941, 9.556, 20.367], [5.752, 4.266, 20.953], [8.081, 9.515, 24.148], [4.301, 9.511, 22.762], [0.167, 0.766, 23.048], [8.082, 2.514, 24.152], [5.459, 9.287, 18.94], [8.082, 6.015, 24.154], [2.83, 6.01, 24.157], [0.166, 7.765, 23.048], [3.975, 7.762, 24.579], [4.912, 7.289, 15.765], [3.979, 4.261, 24.581], [8.091, 7.784, 20.594], [5.416, 7.763, 23.051], [10.171, 4.508, 17.215], [4.304, 6.013, 22.768], [9.535, 0.749, 19.027], [1.533, 7.762, 24.524], [0.17, 4.266, 23.052], [8.309, 4.23, 20.771], [1.584, 9.562, 20.489], [9.226, 0.763, 24.573], [9.553, 9.516, 22.756], [3.651, 7.37, 17.317], [3.974, 0.757, 24.575], [1.584, 2.522, 22.568], [0.643, 6.265, 18.922], [0.776, 4.279, 20.78], [2.831, 0.534, 20.048], [4.533, 7.515, 19.199], [5.42, 4.265, 23.056], [7.791, 3.476, 16.098], [1.877, 2.328, 20.411], [3.284, 2.956, 19.19], [4.306, 2.515, 22.768], [1.58, 9.513, 22.565], [9.229, 4.263, 24.575], [5.415, 0.763, 23.049], [6.777, 0.625, 17.168], [9.572, 7.795, 19.166], [1.537, 4.265, 24.53], [4.911, 2.373, 15.876], [9.554, 6.015, 22.765], [8.31, 4.238, 11.443], [5.256, 5.272, 16.252], [7.298, 1.209, 14.362], [1.758, 8.801, 15.333], [2.862, 8.009, 20.242], [3.437, 5.627, 19.523], [0.771, 2.533, 16.54], [6.663, 6.389, 11.084], [5.894, 5.998, 18.752], [4.503, 0.921, 18.378], [8.49, 9.388, 16.157], [4.564, 9.336, 15.402], [9.725, 0.79, 16.991], [2.94, 10.118, 15.065], [6.714, 2.029, 16.011], [1.261, 6.454, 16.592], [2.819, 4.298, 16.803], [3.9, 4.03, 14.606], [8.534, 2.618, 18.899], [7.776, 5.664, 16.777], [9.58, 7.522, 17.094], [2.653, 0.78, 16.475]]}, "structure_after_r2SCAN": {"cell_angstrom": [10.5, 10.5, 30.0], "elements": "O O Si O O Si O Si Si O O O Si O O O O O O O O O O Si O O O O O Si Si O Si Si O O O O Si O O O O Si Si O Si Si Si O O Si Si O Si O O O Si O O O Si O Si O O Si O O O Si O O Hf O O O Hf O Hf O O O O O O Hf O O Hf O O O O O Hf O Hf O Hf O Hf O Hf Hf O Hf Hf Hf O Hf O O Hf O O Hf O Hf O Hf O O O O O O O O Hf Hf O Hf O O O O Hf O Hf O O O O O O O O O La O O La La O O Nb Nb La O La O La O O", "tags": "1011100100000111101111000110011001011110001000101000001011010010000110101212212112111221121111211222112222122221212121221122122111121112222112121111111111111111111111", "positions_angstrom": [[4.489, 6.888, 13.619], [4.267, 9.809, 9.027], [2.615, 1.464, 11.902], [1.58, 2.946, 14.144], [9.533, 2.637, 13.386], [1.011, 0.326, 6.98], [6.202, 9.382, 7.106], [9.148, 8.977, 12.719], [4.406, 6.244, 7.448], [1.91, 1.123, 5.878], [3.037, 5.492, 7.839], [6.726, 3.792, 5.419], [10.164, 8.204, 6.867], [1.069, 6.818, 10.38], [9.108, 0.049, 13.186], [3.184, 0.582, 13.115], [7.622, 1.759, 11.791], [7.624, 4.59, 7.837], [2.229, 9.082, 10.472], [9.151, 8.099, 14.019], [0.989, 1.566, 12.0], [2.976, 1.032, 10.391], [8.337, 10.475, 8.097], [10.288, 6.881, 9.408], [7.386, 8.302, 9.146], [2.051, 4.044, 9.631], [7.827, 8.76, 11.737], [5.408, 3.419, 7.7], [9.9, 5.67, 8.402], [1.306, 8.134, 11.342], [6.888, 4.965, 11.714], [10.489, 1.35, 7.685], [3.357, 1.663, 6.405], [2.268, 4.258, 11.227], [8.288, 2.269, 6.765], [0.794, 4.156, 11.925], [3.115, 5.539, 11.748], [2.302, 5.742, 14.282], [7.687, 7.648, 10.594], [9.252, 4.658, 5.915], [2.946, 2.609, 7.686], [0.332, 9.541, 6.254], [2.156, 7.804, 12.641], [2.288, 4.052, 8.014], [7.985, 3.82, 6.447], [8.599, 2.178, 9.401], [7.892, 2.862, 10.674], [4.647, 9.438, 7.486], [2.802, 10.202, 9.537], [0.233, 6.815, 6.232], [1.908, 10.267, 8.204], [6.268, 4.406, 8.69], [8.918, 1.454, 8.003], [4.84, 5.424, 6.083], [0.565, 2.865, 12.914], [10.433, 8.205, 8.481], [10.441, 8.869, 11.721], [6.441, 3.707, 10.159], [7.622, 9.087, 7.76], [9.069, 6.867, 10.435], [4.16, 0.255, 6.633], [5.475, 5.844, 8.657], [8.384, 1.487, 13.237], [4.175, 7.852, 7.239], [10.364, 5.351, 6.87], [8.543, 8.26, 6.707], [1.026, 4.237, 7.013], [3.016, 6.526, 13.079], [6.063, 4.447, 12.903], [4.233, 2.712, 5.489], [3.176, 3.024, 11.877], [5.255, 3.833, 6.104], [0.654, 0.848, 20.67], [7.069, 0.836, 24.267], [7.26, 2.661, 20.122], [7.072, 4.335, 24.277], [1.818, 0.834, 24.268], [0.64, 7.837, 20.711], [3.113, 9.576, 23.899], [8.396, 0.818, 20.303], [7.319, 5.967, 20.238], [9.839, 2.584, 22.508], [5.938, 0.952, 20.511], [0.636, 9.551, 18.703], [8.794, 5.974, 18.733], [9.51, 7.836, 24.32], [7.117, 6.082, 22.316], [4.6, 4.484, 17.915], [6.926, 7.817, 15.926], [7.114, 9.585, 22.31], [2.063, 6.261, 20.249], [8.602, 9.542, 18.518], [6.182, 3.046, 18.174], [5.874, 7.672, 20.695], [7.118, 2.592, 22.314], [0.809, 2.478, 18.712], [10.037, 4.298, 19.007], [1.866, 6.08, 22.316], [3.116, 2.579, 23.901], [7.07, 7.837, 24.269], [7.192, 9.634, 20.113], [6.028, 4.316, 20.675], [8.365, 9.582, 23.894], [4.586, 9.578, 22.508], [0.452, 0.833, 22.794], [8.366, 2.582, 23.898], [5.697, 9.342, 18.706], [8.366, 6.082, 23.901], [3.114, 6.077, 23.903], [0.451, 7.832, 22.795], [4.259, 7.83, 24.326], [5.103, 7.373, 15.51], [4.264, 4.328, 24.328], [8.347, 7.856, 20.359], [5.7, 7.83, 22.798], [10.436, 4.634, 16.996], [4.588, 6.08, 22.515], [9.81, 0.811, 18.832], [1.818, 7.829, 24.271], [0.455, 4.333, 22.798], [8.591, 4.305, 20.534], [1.848, 9.62, 20.246], [9.51, 0.83, 24.319], [9.837, 9.584, 22.502], [3.875, 7.43, 17.085], [4.258, 0.824, 24.321], [1.868, 2.589, 22.314], [0.881, 6.34, 18.707], [1.053, 4.352, 20.534], [3.081, 0.6, 19.809], [4.788, 7.571, 18.95], [5.705, 4.332, 22.802], [8.123, 3.658, 15.876], [2.154, 2.4, 20.171], [3.615, 3.007, 18.991], [4.591, 2.582, 22.514], [1.864, 9.58, 22.312], [9.514, 4.331, 24.322], [5.7, 0.83, 22.796], [7.048, 0.698, 17.112], [9.82, 7.876, 18.942], [1.821, 4.332, 24.276], [5.125, 2.474, 15.857], [9.838, 6.082, 22.512], [8.354, 4.264, 11.382], [5.459, 5.375, 15.975], [7.395, 1.422, 14.479], [1.877, 8.857, 15.22], [3.122, 8.074, 19.988], [3.687, 5.687, 19.282], [0.925, 2.627, 16.338], [6.691, 6.427, 11.081], [6.139, 6.061, 18.492], [4.701, 0.933, 18.131], [8.627, 9.549, 15.973], [4.677, 9.434, 15.238], [9.954, 0.866, 16.795], [3.048, 10.177, 14.912], [6.941, 2.312, 16.233], [1.482, 6.559, 16.392], [3.033, 4.364, 16.63], [4.089, 4.017, 14.468], [8.798, 2.689, 18.647], [8.064, 5.851, 16.492], [9.788, 7.638, 16.878], [2.813, 0.879, 16.293]]}, "run_times": ["melt and quench of 2 cells with the learned potential PET-MAD, 64 runs (166 atoms): 2,450 to 6,468 s each on 4 vCPUs (AMD EPYC, Intel Xeon).", "r²SCAN relaxation, 128 runs (166 atoms): 124 to 1,191 s each on 16 vCPUs (AMD EPYC, Intel Xeon).", "HSE06 single point, 4 runs (166 atoms): 526 to 824 s each on 16 vCPUs (AMD EPYC, Intel Xeon)."]}